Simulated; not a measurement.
{"formula": "CoSO4", "space_group": "I-4", "property": "band gap", "method": {"name": "HSE06, without phonons or spin–orbit coupling", "program": "dft", "known_error": "In our tests on 44 magnetic insulators of 3d metals, HSE06 missed the measured gap, mostly an edge of absorption, by 0.7 eV on average, and was usually too wide."}, "notes": ["Whether the gap is direct is judged in the zone of the magnetic cell, which is twice as large as the crystal's primitive cell and folds its bands.", "Excitations within a partly filled d shell can absorb light far below this gap.", "The remaining notes are on the crystal's structure and ground state.", "r²SCAN+U can choose the wrong magnetic order, or give one to a crystal that really has none."], "caution": "The crystal's structure or ground state is in some doubt; see the notes after the results.", "values": {"band_gap_eV": 5.24, "gap_type": "indirect", "least_direct_gap_eV": 5.32, "sizes_of_the_largest_moments_within_atomic_spheres_μB": {"Co": 2.55}}, "measured": ["Measured on CoSO4 (β, Pnma): ordered moment 3.2 μB (powder, for Co, non-collinear antiferromagnetic state, low temperature, neutron diffraction).", "Measured on CoSO4 (β, Pnma): ordered moment 3.84 μB (for Co, 4.2 K, neutron diffraction)."], "structure": {"cell": {"a": 5.012, "c": 7.322}, "sites": [["Co", "2a", 0, 0, 0], ["S", "2c", 0, 0.5, 0.25], ["O", "8g", 0.1457, 0.3041, 0.1363]], "relaxed_in": "r²SCAN+U (U = 2.3 eV on Co)", "starting_structure": "a calculated one from the Alexandria database"}, "ground_state": {"method": "r²SCAN+U", "program": "dft", "energy_above_hull_meV_per_atom": 49, "band_gap_eV": 4.05, "magnetic_order": "antiferromagnetic"}, "notes_on_the_results": {"notes": ["The remaining notes are on the crystal's structure and ground state.", "The crystal's relaxation moved far from the starting structure.", "The crystal lies 49 meV per atom above another structure of this formula, one from the Materials Project in space group Cmcm."]}, "run_times": {"this_property": ["HSE06 single point (12 atoms, 32 k-points, spin-polarised): 17 s on 16 vCPUs (AMD EPYC)."]}}